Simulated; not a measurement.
{"formula": "SrMgSi2O6", "space_group": "C2/c", "property": "band gap", "method": {"name": "HSE06, without phonons or spin–orbit coupling, but for the values that name the coupling", "program": "dft"}, "notes": ["Coordinates of k are in the reciprocal axes of the conventional cell."], "caution": "The crystal's structure or ground state is in some doubt; see the notes after the results.", "structure": {"cell": {"a": 10.059, "b": 10.295, "c": 5.567, "beta": 110.41}, "sites": [["Sr", "4e", 0, 0.1116, 0.25], ["Mg", "4e", 0, 0.7605, 0.25], ["Si", "8f", 0.1983, 0.4199, 0.1828], ["O", "8f", 0.1058, 0.2908, 0.0946], ["O", "8f", 0.1308, 0.1021, 0.7092], ["O", "8f", 0.1625, 0.4868, 0.4246]], "relaxed_in": "r²SCAN", "starting_structure": "a calculated one from the Alexandria database"}, "values": {"band_gap_eV": 6.22, "gap_type": "indirect, but nearly direct", "valence_top_at": "zone-boundary point k = (0, 1, 0)", "conduction_bottom_at": "Γ", "least_direct_gap_eV": 6.25, "least_direct_gap_at": "Γ", "band_gap_with_spin_orbit_eV": 6.22}, "ground_state": {"method": "r²SCAN", "program": "dft", "energy_above_hull_meV_per_atom": 114, "band_gap_eV": 5.08, "magnetic_order": "none"}, "notes_on_the_results": {"notes": ["Spin–orbit coupling doesn't change the gap in r²SCAN on this structure, and so is taken not to change HSE06's.", "The remaining notes are on the crystal's structure and ground state.", "The crystal lies 114 meV per atom above another structure of this formula, one from our own calculations in space group C2/c too but with its atoms arranged differently."], "on_the_method": {"known_error": "In our tests on 19 crystals other than halides to which it gave over 6 eV, HSE06 missed the measured gap, mostly an edge of absorption, by 0.65 eV on average, and was usually too narrow."}}, "run_times": {"this_property": ["HSE06 single point with band energies (20 atoms, 24 k-points, bands at 4 k-points): 15 s on 16 vCPUs (AMD EPYC).", "r²SCAN+SOC single point with band energies (20 atoms, 36 k-points, with a search for the band edges over many further k-points): 12 s on 16 vCPUs (AMD EPYC).", "Together these used 7.2 vCPU-minutes.", "Of these, the runs added for a study of the band edges with spin–orbit coupling (methods run: r²SCAN+SOC) used 3.2 vCPU-minutes.", "A calculation may also rest on runs that weren't added for it."]}}